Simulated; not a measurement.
{"what": "The passage of one He atom from the gas through monolayer h-BN with a four-atom hole (one N and its three neighbours) whose 6 rim atoms are replaced by O.", "series": ["Gases through monolayer h-BN with a four-atom hole (one N and its three neighbours) whose 6 rim atoms are replaced by O (the gas changes)", "He through openings in monolayer h-BN (the opening changes)"], "method": "Plane-wave PAW DFT in VASP 6.6.1, with Gaussian smearing of 0.01 eV, and a correction of the energy for the cell's dipole. Structures, and every value that names no other method, are from r²SCAN+rVV10 on Γ alone, at its own lattice constant. Structures, paths and vibrations are on quicker settings (450 eV, coarser grids and softer datasets), and the values under energies are single points at 500 eV. At each minimum and top the next lower total moment was tried too. So was the next higher, if the free guest and the empty sheet have that much, if moments were opposed, or if the gap for turning a spin was under 1.2 eV. Where a low-lying state had two or more unpaired electrons on separate atoms, one start with those opposed was tried as well. The values of HSE06+D3(BJ), rev-vdW-DF2, RPBE+D3(0) are single points at those structures, from r²SCAN+rVV10's lowest spin state and any of another total within 0.4 eV, and not their own minima or saddles. HSE06's coarse exchange grid moves a helium atom's energy with its place, so each of its values counts from the lone atom at that same place. D3 is added by the library dftd3, with no three-body term. The periodic cell is neutral, with one guest, and the sheet free-standing, with no substrate or field. Spin is collinear, with no spin–orbit coupling. Energies are static, with no zero-point or thermal terms, except where they say so.", "search": "The learned potential PET-MAD-S 1.6 proposed the structures. It relaxed the gas from 36 random places and turns within the sheet, each at a fixed height and within 2.7 Å of the defect's middle, and from ten above it. From 1 of the lowest of those in which the gas and the sheet stayed whole, it pulled the gas out to both sides, which gave 1 whole way through. r²SCAN+rVV10 followed the lowest from end to end, by our own optimiser: each image was relaxed across the path, with a spring to its proposed place, and the saddles of any highest humps were then converged with no spring. A saddle's order was tested only in the gas's own vibrations. Minima were relaxed in r²SCAN+rVV10 with every atom free and the cell fixed. No way was tried on which the gas comes out in pieces or changes atoms with the sheet, and reactions weren't searched for, so a lower route or minimum may exist.", "lab_check": "This kind missed four of its five marks against measurements, in r²SCAN+rVV10, one of them only for want of two rates. The barriers out of bilayer silica's cage for Ar, Kr and Xe are 1% under, 11% over and 22% over those that we infer from release temperatures on Ru (Zhong et al., Adv. Funct. Mater. 29, 1806583), so their rise from Ar to Xe is 57% too steep. Ten wells on graphene are 19% deeper in all than values scaled from graphite's, and neon's twice as deep. Three wells' heights are within 4%. Of twelve measured limits on rates through perfect sheets, ten are met, and for two we have no rate. We found no measured barrier for a known vacancy, boundary or hole, so those are unchecked.", "known_errors": "The search can miss a lower path or minimum. Eight random cases were searched again, harder and from another seed: seven gave the same within 2 meV, and one a top 16% higher. In cells 1.8 times as large, three cases on graphene and h-BN had tops and wells within 7%. The other functionals are at the main one's lattice constant, so part of their spread is strain. In graphene and h-BN, RPBE gains about 0.8 eV for each Å by which the sheet's bonds lengthen in all, which can be most of a low barrier, and rev-vdW-DF2 a third of that. On the chalcogenides that turns the relaxations' noise into up to 0.01 eV, or all of helium's well. ", "definitions": "Energies count from the free, relaxed gas and the empty sheet, unless they say otherwise. The path runs from above the sheet to below it. A height is that of the gas's centre of mass over the sheet's middle plane, as that lies about the opening. A well is a minimum in which the gas is whole, and none of its atoms lies within 1.2 times their covalent radii's sum of one of the sheet's. A minimum that fails that test counts as bonded, but for a noble gas's. The energy that is simply called the well's is that of the lowest before the path's first hump, or where the faces are alike, of any deeper one after its last, whose mirror image would come first. One within the opening is any between the first and last humps, and can lie outside the sheet. The contacts are the shortest, and the tightest for the atoms' covalent radii, and needn't be whole shells. An element's widening is the mean move, away from the gas and within the sheet's plane, of its atom that is nearest to the gas and any up to 0.3 Å further.", "empty_sheet": {"cell": "B33O6N29", "lattice_constant_A": 2.498, "faces_are_alike": true, "widest_straight_channel_radius_to_the_nuclei_A": 2.55, "buckling_A": 0.01, "cell_moment_muB": 0, "gap_between_the_cells_levels_at_Γ_eV": {"r²SCAN+rVV10": 5.37, "HSE06+D3(BJ)": 5.85}, "about": "It was relaxed from the lowest form that an earlier search, in our DFT code, had found from starts near the plain cut. One whose atoms have hopped to other sites could be lower.", "largest_move_as_the_opening_relaxed_A": 0.1}, "free_gas": {"moment_muB": 0}, "energies": {"top_over_the_free_gas_eV": {"r²SCAN+rVV10": 0.09, "HSE06+D3(BJ)": 0.103, "rev-vdW-DF2": 0.133, "RPBE+D3(0)": 0.146}, "well_over_the_free_gas_eV": {"r²SCAN+rVV10": -0.021, "HSE06+D3(BJ)": -0.025, "rev-vdW-DF2": -0.026, "RPBE+D3(0)": -0.033}, "top_over_the_well_eV": {"r²SCAN+rVV10": 0.111, "HSE06+D3(BJ)": 0.128, "rev-vdW-DF2": 0.158, "RPBE+D3(0)": 0.179}}, "agreement": {"top_over_the_free_gas": "The 4 functionals span 0.056 eV (62% of r²SCAN+rVV10's value), and agree on the sign.", "well_over_the_free_gas": "The 4 functionals span 0.012 eV (57% of r²SCAN+rVV10's value), and agree on the sign."}, "the_gas's_vibrations_per_cm": {"about": "Harmonic, with the sheet held still, and negative where imaginary. Those under about 100 are within the noise.", "at_the_top": [258, 287], "along_the_path": -148}, "what_zero_point_energy_would_add_to_the_top_eV": 0.034, "rates": {"about": "Passages a second through one opening, from the gas at 1 bar, by harmonic transition-state theory with no tunnelling: the prefactor times exp(−top/kT). The prefactor has the ideal gas's free energy, and its vibrations and zero-point energy, free and at the top, with the sheet held still and soft or imaginary modes taken as at least 50 cm⁻¹. It counts one saddle, however many alike there are, and assumes that the opening is empty, so it's rough, by a factor of ten or more. A method whose rate would exceed that at which the gas arrives at the channel is left out.", "at_25_C": {"the_gas's_entropy_J_per_mol_K": 126, "log10_of_arrivals_per_s": 9.2, "log10_of_the_prefactor_per_s": 7.0, "log10_of_the_rate_per_s": {"r²SCAN+rVV10": 5.5, "HSE06+D3(BJ)": 5.3, "rev-vdW-DF2": 4.7, "RPBE+D3(0)": 4.5}, "spread_in_decades": 0.9}, "at_400_C": {"the_gas's_entropy_J_per_mol_K": 143, "log10_of_arrivals_per_s": 9.0, "log10_of_the_prefactor_per_s": 7.2, "log10_of_the_rate_per_s": {"r²SCAN+rVV10": 6.5, "HSE06+D3(BJ)": 6.4, "rev-vdW-DF2": 6.2, "RPBE+D3(0)": 6.1}, "spread_in_decades": 0.4}}, "well_before_the_top": {"height_A": 1.9, "from_the_axis_A": 0.01, "closest_contacts_A": ["He to O 3.17", "He to O 3.17", "He to O 3.18", "He to O 3.18", "He to O 3.19", "He to O 3.19"], "bader_charge_e": -0.01, "largest_move_of_a_sheet_atom_A": 0.01, "cell_moment_muB": 0, "gap_between_the_cells_levels_at_Γ_eV": {"r²SCAN+rVV10": 5.38, "HSE06+D3(BJ)": 5.85}}, "top_of_the_path": {"height_A": 0.0, "from_the_axis_A": 0.0, "closest_contacts_A": ["He to O 2.56", "He to O 2.56", "He to O 2.56", "He to O 2.56", "He to O 2.56", "He to O 2.56"], "bader_charge_e": -0.01, "widening_A": {"O": 0.01}, "largest_move_of_a_sheet_atom_A": 0.01, "cell_moment_muB": 0, "gap_between_the_cells_levels_at_Γ_eV": {"r²SCAN+rVV10": 5.38, "HSE06+D3(BJ)": 5.85}, "energy_of_deforming_the_sheet_alone_eV": 0.0}, "path": {"about": "In r²SCAN+rVV10 on the quicker settings, with the smearing's entropy. Here energies count from the first image, in which the gas is already near the sheet, at about -0.01 eV from the free gas. The images include the saddles that were climbed. The others are only roughly relaxed, on springs, and can lie a few per cent over those. Of two humps that mirror each other only one was climbed.", "images_height_A": [3.0, 2.45, 1.91, 1.36, 0.82, 0.0, -0.82, -1.37, -1.91, -2.45, -3.0], "images_eV": [0.0, -0.01, -0.01, 0.0, 0.04, 0.1, 0.04, 0.0, -0.01, -0.01, 0.0], "saddles": [{"height_A": 0.0, "eV": 0.1}]}, "structures": {"about": "Cartesian positions in Å, from r²SCAN+rVV10, of the guest and then of 24 of the sheet's atoms about its way.", "cell": [[14.99, 0.0, 0.0], [-7.495, 12.982, 0.0], [0.0, 0.0, 14.0]], "empty": ["B -2.44 2.88 0.00", "O -1.20 2.25 0.00", "B 1.27 -3.55 0.00", "N 2.50 -4.32 0.00", "O 1.35 -2.17 0.00", "O 2.55 -0.08 0.00", "B 0.00 2.92 0.00", "O 1.20 2.25 0.00", "N 0.00 4.36 0.00", "B 2.53 -1.46 0.00", "N 3.77 -2.18 0.00", "B 3.71 0.67 0.00", "N 4.99 -0.01 0.00", "B 2.44 2.88 0.00", "N 3.69 2.13 0.00", "N -2.50 -4.32 0.00", "N -3.77 -2.18 0.00", "B -3.71 0.67 0.00", "O -2.55 -0.08 0.00", "N -3.69 2.13 0.00", "B -1.27 -3.55 0.00", "N 0.00 -4.26 0.00", "B -2.53 -1.46 0.00", "O -1.35 -2.17 0.00"], "well_before_the_top": ["He 0.00 -0.01 1.90", "B -2.44 2.88 0.00", "O -1.20 2.25 0.00", "B 1.27 -3.55 0.00", "N 2.50 -4.32 0.00", "O 1.35 -2.17 0.01", "O 2.55 -0.09 0.01", "B 0.00 2.92 0.00", "O 1.20 2.25 0.00", "N 0.00 4.36 0.00", "B 2.53 -1.46 0.00", "N 3.77 -2.18 0.00", "B 3.71 0.67 0.00", "N 4.99 -0.01 0.00", "B 2.44 2.88 0.00", "N 3.68 2.13 0.00", "N -2.50 -4.32 0.00", "N -3.77 -2.18 0.00", "B -3.71 0.67 0.00", "O -2.55 -0.09 0.00", "N -3.68 2.13 0.00", "B -1.27 -3.55 0.00", "N 0.00 -4.25 0.00", "B -2.53 -1.46 0.00", "O -1.35 -2.17 0.00"], "top_of_the_path": ["He 0.00 0.00 0.00", "B -2.44 2.88 0.00", "O -1.20 2.26 0.00", "B 1.28 -3.55 0.00", "N 2.50 -4.32 0.00", "O 1.35 -2.17 0.00", "O 2.56 -0.09 0.00", "B 0.00 2.92 0.00", "O 1.20 2.26 0.00", "N 0.00 4.36 0.00", "B 2.53 -1.46 0.00", "N 3.77 -2.18 0.00", "B 3.71 0.67 0.00", "N 4.99 -0.01 0.00", "B 2.44 2.88 0.00", "N 3.69 2.13 0.00", "N -2.50 -4.32 0.00", "N -3.77 -2.18 0.00", "B -3.71 0.67 0.00", "O -2.56 -0.09 0.00", "N -3.69 2.13 0.00", "B -1.28 -3.55 0.00", "N 0.00 -4.26 0.00", "B -2.53 -1.46 0.00", "O -1.35 -2.17 0.00"]}, "run_times": ["r²SCAN+rVV10 relaxations of the perfect sheet's unit in VASP, at eight lattice constants (2 atoms): 412 s on 8 vCPUs (AMD EPYC).", "r²SCAN+rVV10 relaxation in VASP, with any trials of other spin states, 5 runs (68 to 69 atoms): 237 to 579 s each on 16 vCPUs (AMD EPYC, Intel Xeon).", "a search for resting places and paths, by the learned potential PET-MAD-S 1.6 (69 atoms): 102 s on 8 vCPUs (Intel Xeon).", "r²SCAN+rVV10 relaxation of one image across its path, in VASP, 12 runs (69 atoms): 126 to 239 s each on 16 vCPUs (AMD EPYC, Intel Xeon).", "r²SCAN+rVV10 search for a saddle in VASP, with the guest's vibrations and any trials of other spin states there (69 atoms): 579 s on 16 vCPUs (AMD EPYC).", "single points in VASP, with any trials of other spin states, by r²SCAN+rVV10, rev-vdW-DF2, RPBE+D3(0), 3 runs (68 to 69 atoms): 457 to 576 s each on 16 vCPUs (AMD EPYC).", "single points in VASP, with any trials of other spin states, by r²SCAN+rVV10, HSE06+D3(BJ), 3 runs (68 to 69 atoms): 272 to 384 s each on 32 vCPUs (AMD EPYC, Intel Xeon).", "single points in VASP, with any trials of other spin states, by r²SCAN+rVV10, HSE06+D3(BJ), 3 runs (1 atoms): 83 to 115 s each on 8 vCPUs (AMD EPYC, Intel Xeon).", "single points in VASP, with any trials of other spin states, by r²SCAN+rVV10 (68 atoms): 380 s on 16 vCPUs (AMD EPYC).", "single points in VASP, with any trials of other spin states, by r²SCAN+rVV10, rev-vdW-DF2, RPBE+D3(0) (1 atoms): 150 s on 8 vCPUs (AMD EPYC).", "single points in VASP, with any trials of other spin states, by r²SCAN+rVV10 (1 atoms): 49 s on 8 vCPUs (AMD EPYC)."]}